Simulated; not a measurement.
{"formula": "ZnNi4O5", "space_group": "Immm", "property": "shifts of the vibrations at Γ with pressure", "method": {"name": "harmonic modes at Γ, from force constants by displacements in r²SCAN+U, in cells with 2% less and more volume, with the shape and atoms relaxed, in the same magnetic order", "program": "The DFT code, with our own scripts for the modes and their slopes", "known_error": "We haven't tested a magnet's slopes against measurement, but in 14 insulators without moments, half of 62 measured slopes, all under 10 cm⁻¹ per GPa, were met within 0.4."}, "notes": ["A Grüneisen parameter is −d ln ν/d ln V, and a slope is that times the frequency over the bulk modulus, both at zero pressure and 0 K.", "In our tests, two codes' Grüneisen parameters differed by up to 0.15 for lines above 170 cm⁻¹, and mostly by up to 0.4 for those from 90 to 150, and none under 90 was compared. For a line near 90 cm⁻¹ that pressure softens fast, they were −5.9 and −4.4.", "Polar modes are taken at their transverse frequencies.", "The magnetic order lowers the symmetry, and so splits some lines. Their means are given.", "The remaining notes are on the crystal's structure and ground state.", "In our tests on oxides of divalent Mn or Ni, the gap in r²SCAN with a U was mostly too narrow, by up to 1.8 eV.", "r²SCAN+U can choose the wrong magnetic order, or give one to a crystal that really has none."], "structure": {"cell": {"a": 2.974, "b": 4.195, "c": 14.848}, "sites": [["Zn", "2a", 0, 0, 0], ["Ni", "4i", 0, 0, 0.2008], ["Ni", "4i", 0, 0, 0.3994], ["O", "2d", 0.5, 0, 0.5], ["O", "4j", 0.5, 0, 0.102], ["O", "4j", 0.5, 0, 0.3003]], "relaxed_in": "r²SCAN+U (U = 2.4 eV on Ni)", "starting_structure": "a calculated one from the Materials Project"}, "values": {"highest_mode_slope_cm-1_per_GPa": 3.1, "highest_mode_gruneisen_parameter": 1.2, "least_gruneisen_parameter_of_modes_from_50_cm-1": 0.2, "modes": [{"frequency_cm-1": 139, "symmetry": "B3u", "allowed_in": "infrared", "gruneisen_parameter": 2.4, "slope_cm-1_per_GPa": 1.6, "kinetic_energy_and_motion": "Zn 80%, Ni 16%"}, {"frequency_cm-1": 148, "symmetry": "B2u", "allowed_in": "infrared", "gruneisen_parameter": 0.4, "slope_cm-1_per_GPa": 0.3, "kinetic_energy_and_motion": "Zn 51%, Ni 39%"}, {"frequency_cm-1": 162, "symmetry": "B3g", "allowed_in": "Raman", "gruneisen_parameter": 0.2, "slope_cm-1_per_GPa": 0.1, "kinetic_energy_and_motion": "Ni 85%, O 15%"}, {"frequency_cm-1": 168, "symmetry": "B2g", "allowed_in": "Raman", "gruneisen_parameter": 2.8, "slope_cm-1_per_GPa": 2.2, "kinetic_energy_and_motion": "Ni 87%"}, {"frequency_cm-1": 185, "symmetry": "B3u", "allowed_in": "infrared", "gruneisen_parameter": 1.53, "slope_cm-1_per_GPa": 1.4, "kinetic_energy_and_motion": "Ni 90%"}, {"frequency_cm-1": 192, "symmetry": "B2g", "allowed_in": "Raman", "gruneisen_parameter": 0.95, "slope_cm-1_per_GPa": 0.9, "kinetic_energy_and_motion": "Ni 91%"}, {"frequency_cm-1": 204, "symmetry": "B1u", "allowed_in": "infrared", "gruneisen_parameter": 1.25, "slope_cm-1_per_GPa": 1.2, "kinetic_energy_and_motion": "Zn 62%, Ni 34%"}, {"frequency_cm-1": 227, "symmetry": "Ag", "allowed_in": "Raman", "gruneisen_parameter": 1.04, "slope_cm-1_per_GPa": 1.1, "kinetic_energy_and_motion": "Ni 95%"}, {"frequency_cm-1": 235, "symmetry": "B2u", "allowed_in": "infrared", "gruneisen_parameter": 0.97, "slope_cm-1_per_GPa": 1.1, "kinetic_energy_and_motion": "Ni 65%, Zn 28%"}, {"frequency_cm-1": 253, "symmetry": "Ag", "allowed_in": "Raman", "gruneisen_parameter": 1.56, "slope_cm-1_per_GPa": 1.9, "kinetic_energy_and_motion": "Ni 91%"}, {"frequency_cm-1": 254, "symmetry": "B1u", "allowed_in": "infrared", "gruneisen_parameter": 1.43, "slope_cm-1_per_GPa": 1.7, "kinetic_energy_and_motion": "Ni 74%, Zn 18%"}, {"frequency_cm-1": 257, "symmetry": "B3g", "allowed_in": "Raman", "gruneisen_parameter": 1.02, "slope_cm-1_per_GPa": 1.3, "kinetic_energy_and_motion": "Ni 97%"}, {"frequency_cm-1": 328, "symmetry": "B3u", "allowed_in": "infrared", "gruneisen_parameter": 2.64, "slope_cm-1_per_GPa": 4.2, "kinetic_energy_and_motion": "O 93%; stretches Ni–O"}, {"frequency_cm-1": 329, "symmetry": "B2g", "allowed_in": "Raman", "gruneisen_parameter": 2.48, "slope_cm-1_per_GPa": 3.9, "kinetic_energy_and_motion": "O 87%"}, {"frequency_cm-1": 360, "symmetry": "B1u", "allowed_in": "infrared", "gruneisen_parameter": 2.6, "slope_cm-1_per_GPa": 4.5, "kinetic_energy_and_motion": "O 78%, Ni 22%; stretches Ni–O"}, {"frequency_cm-1": 370, "symmetry": "B2u", "allowed_in": "infrared", "gruneisen_parameter": 2.58, "slope_cm-1_per_GPa": 4.6, "kinetic_energy_and_motion": "O 77%, Ni 21%; stretches Ni–O"}, {"frequency_cm-1": 378, "symmetry": "B3u", "allowed_in": "infrared", "gruneisen_parameter": 2.44, "slope_cm-1_per_GPa": 4.4, "kinetic_energy_and_motion": "O 81%, Ni 18%; stretches Ni–O"}, {"frequency_cm-1": 390, "symmetry": "B3g", "allowed_in": "Raman", "gruneisen_parameter": 2.45, "slope_cm-1_per_GPa": 4.6, "kinetic_energy_and_motion": "O 85%, Ni 15%; stretches Ni–O"}, {"frequency_cm-1": 392, "symmetry": "B3u", "allowed_in": "infrared", "gruneisen_parameter": 2.31, "slope_cm-1_per_GPa": 4.3, "kinetic_energy_and_motion": "O 92%; stretches Ni–O"}, {"frequency_cm-1": 396, "symmetry": "B2u", "allowed_in": "infrared", "gruneisen_parameter": 2.35, "slope_cm-1_per_GPa": 4.5, "kinetic_energy_and_motion": "O 87%; stretches Ni–O"}, {"frequency_cm-1": 402, "symmetry": "B2g", "allowed_in": "Raman", "gruneisen_parameter": 2.28, "slope_cm-1_per_GPa": 4.4, "kinetic_energy_and_motion": "O 92%; stretches Ni–O"}, {"frequency_cm-1": 449, "symmetry": "B1u", "allowed_in": "infrared", "gruneisen_parameter": 1.79, "slope_cm-1_per_GPa": 3.9, "kinetic_energy_and_motion": "O 96%; stretches Ni–O"}, {"frequency_cm-1": 455, "symmetry": "Ag", "allowed_in": "Raman", "gruneisen_parameter": 1.8, "slope_cm-1_per_GPa": 3.9, "kinetic_energy_and_motion": "O 95%; stretches Ni–O"}, {"frequency_cm-1": 457, "symmetry": "B3g", "allowed_in": "Raman", "gruneisen_parameter": 1.8, "slope_cm-1_per_GPa": 3.9, "kinetic_energy_and_motion": "O 97%; stretches Ni–O"}, {"frequency_cm-1": 468, "symmetry": "B2u", "allowed_in": "infrared", "gruneisen_parameter": 1.75, "slope_cm-1_per_GPa": 3.9, "kinetic_energy_and_motion": "O 97%; stretches Zn–O and Ni–O"}, {"frequency_cm-1": 531, "symmetry": "B1u", "allowed_in": "infrared", "gruneisen_parameter": 1.2, "slope_cm-1_per_GPa": 3.1, "kinetic_energy_and_motion": "O 92%; stretches Ni–O"}, {"frequency_cm-1": 538, "symmetry": "Ag", "allowed_in": "Raman", "gruneisen_parameter": 1.2, "slope_cm-1_per_GPa": 3.1, "kinetic_energy_and_motion": "O 91%; stretches Ni–O"}], "bulk_modulus_GPa": 209, "percent_change_of_axes_for_1_percent_of_volume": {"a": 0.33, "b": 0.33, "c": 0.34}}, "ground_state": {"method": "r²SCAN+U", "program": "dft", "energy_above_hull_meV_per_atom": 24, "magnetic_order": "antiferromagnetic"}, "notes_on_the_results": {"notes": ["A separate calculation of its harmonic spectrum, by frozen waves, found no imaginary mode at its own wavevectors."]}, "run_times": {"this_property": ["r²SCAN+U relaxation in a fixed cell, 7 runs (20 atoms, 225 k-points, spin-polarised): from 29 s to 46 s (both of those: 3 steps) on 16 vCPUs (AMD EPYC), summing to 4.6 min.", "r²SCAN+U finite-difference Γ-point phonons with their ground state, 3 runs (20 atoms, 96 k-points, spin-polarised): 8.4 to 14 min each on 16 vCPUs (Intel Xeon), summing to 33 min.", "Together these used 10 vCPU-hours."]}}